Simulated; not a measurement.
{"material": "amorphous Mo₄₆Ni₂₇W₂₇", "nominal_atomic_percent": {"Mo": 46.0, "Ni": 27.0, "W": 27.0}, "how_its_cells_were_made": "The learned potential PET-MAD-S 1.6 cooled 6 melts of about 100 atoms (starting temperature 2300 to 2700 K) at 18 to 53 K/ps, with its pressure corrected to DFT's, to 45% of their starting temperature, and then to 300 K in a few ps. VASP, in r²SCAN at one k-point, without spin, then relaxed each glass's atoms and volume at 0 K. So fast a quench leaves more disorder than a real glass has, and the composition may really crystallise or unmix.", "cell": "Number 2 of 5. One cell's values scatter about the glass's.", "atoms_in_the_cell": {"Mo": 46, "Ni": 27, "W": 27}, "structure": {"method": "A learned potential's quench, relaxed in r²SCAN by VASP.", "cubic_cell_side_angstrom": 11.333, "positions_angstrom": {"Mo": [[0.6, 6.48, 5.42], [8.32, 5.43, 1.21], [0.03, 11.31, 4.01], [9.34, 2.73, 9.69], [4.89, 2.06, 1.46], [3.99, 9.65, 4.67], [1.54, 4.22, 7.42], [8.47, 3.9, 7.42], [10.71, 4.13, 5.32], [1.14, 5.42, 10.34], [0.52, 2.72, 10.12], [9.98, 5.58, 3.29], [7.43, 8.46, 6.29], [7.54, 6.6, 3.9], [0.08, 2.67, 2.98], [10.3, 8.25, 6.81], [6.88, 1.6, 3.79], [3.58, 6.04, 0.73], [10.86, 9.69, 11.05], [11.03, 11.29, 6.65], [2.4, 1.39, 2.66], [10.87, 6.98, 0.74], [1.08, 2.15, 5.46], [3.67, 2.93, 6.73], [1.13, 5.44, 2.28], [2.36, 0.09, 5.18], [9.09, 0.33, 3.14], [7.55, 2.75, 0.48], [5.49, 4.37, 8.06], [9.72, 1.31, 0.74], [3.88, 4.04, 2.59], [2.99, 6.62, 3.75], [6.03, 9.75, 0.48], [3.51, 5.86, 9.48], [3.56, 5.79, 6.64], [10.59, 7.6, 9.44], [6.48, 11.12, 7.84], [2.24, 4.24, 4.58], [4.03, 10.57, 9.26], [8.51, 10.79, 5.65], [9.46, 1.84, 5.36], [9.01, 9.78, 8.39], [6.35, 8.98, 9.15], [9.54, 5.26, 10.23], [6.58, 7.44, 1.34], [8.12, 0.01, 10.32]], "Ni": [[3.01, 1.4, 10.77], [9.23, 6.24, 5.78], [2.81, 3.39, 9.34], [5.99, 10.98, 5.28], [7.27, 4.51, 10.0], [4.49, 1.72, 8.73], [10.84, 2.54, 7.55], [9.04, 7.74, 2.17], [4.22, 0.35, 6.8], [0.92, 9.16, 5.24], [5.27, 6.03, 2.86], [6.92, 5.78, 6.29], [4.97, 9.29, 6.92], [1.61, 10.93, 9.98], [3.71, 8.08, 8.46], [1.88, 7.88, 1.25], [8.77, 1.09, 7.72], [10.9, 9.61, 2.2], [7.09, 0.5, 1.55], [8.94, 3.05, 2.73], [5.62, 7.03, 7.7], [0.47, 7.69, 3.22], [2.89, 7.96, 5.99], [6.62, 3.93, 2.77], [5.88, 4.92, 0.83], [4.31, 8.22, 10.86], [0.29, 9.59, 8.53]], "W": [[9.68, 8.67, 4.37], [1.9, 1.22, 8.01], [1.89, 8.41, 10.2], [8.17, 6.72, 8.27], [0.81, 0.44, 0.93], [8.38, 8.05, 10.77], [3.18, 10.39, 0.58], [1.38, 7.11, 7.88], [5.54, 0.68, 10.78], [6.03, 6.54, 10.19], [10.61, 3.99, 0.89], [4.3, 1.83, 4.52], [5.19, 4.49, 4.94], [2.33, 9.92, 7.39], [7.93, 4.03, 4.82], [6.55, 2.06, 6.34], [5.31, 7.41, 5.0], [4.82, 11.17, 2.74], [6.91, 9.42, 3.4], [8.62, 9.89, 1.25], [10.71, 0.46, 9.35], [4.81, 3.47, 10.64], [10.65, 5.35, 7.83], [2.15, 3.38, 0.77], [2.04, 9.75, 2.87], [4.28, 8.36, 2.25], [6.87, 2.27, 9.03]]}}, "density": {"method": "The volume that VASP's r²SCAN gave after the learned potential's quench.", "known_error": "Against 31 measured amorphous metals it was 3% high on average, and its root-mean-square error in a change was 9%.", "g_per_cm3": 12.5}, "resistivity": {"method": "Calculated by the Kubo–Greenwood formula, in r²SCAN without spin, by our plane-wave PAW DFT code, at 500 eV on a shifted 3×3×3 mesh. The formula's delta function is broadened to a half-width of 0.1 eV at 1/e of its height. The conductivity is averaged over the axes. The structure is VASP's relaxed one, with no thermal motion, so the temperature enters only by the Fermi function. Spin–orbit coupling, localisation beyond the cell, and a real sample's impurities, voids and surfaces are left out.", "known_error": "It narrowly missed our bar on 93 measured amorphous metals with under 40% of Mn, Fe and Co. It was about 10% low on average, and the root-mean-square error of the logarithm was 26% (32% among films), against 53% for one constant. By a split made afterwards, the 71 that are based on transition metals give 21% against 28%, with 83% of clearly different pairs in the right order, where our bar is 85%. All ten that measure over 300 µΩ cm came out at 0.4 to 0.7 of that. Only one of the 93 held nitrogen, and none was a boride or phosphide of an early transition metal.", "at_300_k_microohm_cm": 121.0, "at_other_broadenings_microohm_cm": {"0.05 eV": 124.0, "0.2 eV": 121.0, "0.4 eV": 115.0}, "notes_on_the_results": {"cautions": ["Among the checked alloys that were calculated at 100 to 200 µΩ cm, one constant did as well as this method (22%), so a small difference from another such alloy may not be real."]}}, "density_of_states": {"method": "Our sums over the same levels, in r²SCAN without spin, by our plane-wave PAW DFT code, each broadened by exp(−x²/s²) with s = 0.15 eV, and counting both spins.", "known_error": "It wasn't checked against measurements. A measured Sommerfeld coefficient is larger than the bare one, by the electrons' coupling to vibrations and spins.", "at_the_fermi_level_per_ev_and_atom": 0.84}, "run_times": ["r²SCAN ground state and Kubo–Greenwood sums in our DFT code (100 atoms): 282 s on 16 vCPUs (AMD EPYC)."]}